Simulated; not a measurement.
{"formula": "BaSrPtSi", "space_group": "R3m", "property": "optical response and colour of a metal", "method": {"name": "r²SCAN+rVV10", "program": "dft", "known_error": "In our tests on 21 metals, its reflectance near 633 nm missed the measured one by 4 percentage points in the median, but by 19 to 28 in copper, TiN and AuAl₂, and in an earlier test by 38 in VN."}, "notes": ["The spectrum is that of independent particles, without local fields or spin–orbit coupling. The free electrons' damping isn't calculated, but taken as 0.1 eV. The transitions between bands are smeared by 0.1 eV, and their lifetimes, which would smooth peaks and dips, are left out.", "A reflectance is a flat surface's at normal incidence, and the colour is that of its mirror reflection in daylight. They and ε are means over polarisations. The film is free-standing and has that mean ε, and the sunlight is AM1.5G. The sphere is far smaller than the wavelength, and a value for a range is a mean over photon energy.", "Local fields would change ε most for light polarised perpendicular to its layers.", "The lowest plasmon is taken as the first energy at which ε₁ rises through zero with an ε₂ under 2, or under 5 if that zero is sharp. The strongest peak of energy loss can lie far higher. Over 8 eV ε₁ often grazes zero, so the plasmon can be many eV wide, and another zero could have counted. Its energy hasn't been tested against measurement."], "structure": {"cell": {"a": 4.284, "c": 25.7}, "sites": [["Ba", "3a", 0, 0, 0], ["Sr", "3a", 0, 0, 0.1663], ["Pt", "3a", 0, 0, 0.4201], ["Si", "3a", 0, 0, 0.7536]], "relaxed_in": "r²SCAN+rVV10", "starting_structure": "a calculated one from the Alexandria database"}, "values": {"unscreened_plasma_energy_of_free_electrons_eV": 2.9, "least_unscreened_plasma_energy_over_polarisations_eV": 1.19, "polarisation_of_plasmon_and_onset": "across c", "lowest_plasmon_eV": 10.12, "interband_onset_eV": null, "reflectance_percent": {"450 nm": 43, "550 nm": 50, "633 nm": 58, "650 nm": 59}, "permittivity_at_633_nm": {"ε1": -6.2, "ε2": 8.5}, "interband_ε2": {"0.5 eV": 49, "0.75 eV": 32, "1 eV": 22, "1.25 eV": 25, "1.5 eV": 14, "2 eV": 8.1, "3 eV": 3.1, "5 eV": 4.1}, "plasmonic_quality_−ε1/ε2_at_633_nm": 0.73, "colour_CIELAB": {"L*": 76, "a*": 5, "b*": 9, "C*": 10}, "sunlight_absorbed_by_an_opaque_piece_percent": 45, "daylight_through_a_10_nm_film_percent": 54, "width_of_hyperbolic_range_eV": 0.0, "absorption_of_a_small_sphere_in_water_um2_per_um3": {"400 to 700 nm": 41, "700 to 1350 nm": 7.5}, "mean_interband_ε2_from_800_to_2500_nm": 27}, "ground_state": {"method": "r²SCAN+rVV10", "program": "dft", "energy_above_hull_meV_per_atom": 88, "magnetic_order": "none"}, "notes_on_the_results": {"notes": ["The free electrons' plasma energy is 2.90 eV (3.5 across c and 1.2 along c). The plasmon is given for light polarised across c, where the crystal conducts best. That polarisation's ε₁ first rises through zero at 3.51 eV, but with an ε₂ of 2.7 that is too damped to count as a plasmon. With such a loss a zero counts only if its width is under a fifth of its energy, and this one's width is 0.98 eV. The lowest zero that is sharp, or has little loss, is the plasmon at 10.12 eV.", "Up to 8 eV, the mean ε₂ of the transitions between bands has a local peak of 5.6 at 4.1 eV. For light polarised across c, the ε₂ of the transitions between bands is already over 1 at 0.3 eV, the lowest energy that is looked at, so no onset is given. A clear window, in which it stays under 1 just above the plasmon, is looked for only where the plasmon lies under 5 eV.", "At 633 nm, by axis, ε is −8.0 + 9.9i across c and −2.6 + 5.8i along c. Depending on the polarisation, it reflects 63% across c and 46% along c, a contrast of 18 points by the unrounded values.", "Between 0.5 and 5 eV, a small sphere of it in water absorbs with its most prominent peak at 2.90 eV, where its cross-section for each volume is 71 μm² per μm³ and ε is −2.6 + 2.9i for the polarisation that absorbs most. The sphere's plasmon needs ε₁ near −3.5 and a small ε₂.", "From 2.19 eV to 3.50 eV, ε₁ is negative for one polarisation and positive for another, and that is the widest of several such stretches. But to count as hyperbolic it has to be larger in size than ε₂ in both, and no such range is 0.05 eV wide. Within that stretch it comes nearest at 2.88 eV, where ε is −2.8 + 3.0i across c and 3.3 + 3.8i along c."]}, "run_times": {"this_property": ["r²SCAN+rVV10 single point with independent-particle optics (4 atoms, 400 k-points, 74 bands, k·p interpolation between the k-points): 46 s on 4 vCPUs (AMD EPYC)."]}}